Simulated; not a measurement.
{"formula": "CaCuScTe3", "space_group": "C2/m", "property": "electric field gradients and quadrupole couplings", "method": {"name": "r²SCAN+rVV10", "program": "dft", "known_error": "In our tests on 74 crystals, 83 quadrupole couplings of various elements lay typically 10% from the measured ones, and within 25% four times in five, though small ones can be far off."}, "notes": ["The gradients are for atoms at rest. Vzz is the tensor's principal value of largest size. A coupling is the size of eQVzz/h, for the isotope's tabulated quadrupole moment Q (Stone, IAEA, INDC(NDS)-0833, 2021). A site's number counts its element's sites in the structure's order.", "Spin–orbit coupling is left out, which can move the gradients at and beside Te. In our tests it moved some heavy elements' by next to nothing, and Bi's in Bi₂Se₃ by over half.", "The remaining notes are on the crystal's structure and ground state.", "The ground state's two gaps alone don't show whether spin–orbit coupling has inverted the bands.", "r²SCAN+rVV10 puts Cu's and Ag's filled d levels too high, so such a compound's gap is typically 0.6 to 1.1 eV too narrow, and can close.", "With spin–orbit coupling a gap in r²SCAN+rVV10 is usually too narrow, unless the bands are inverted, so it needn't be nearer the real one than the gap without."], "structure": {"cell": {"a": 19.091, "b": 4.157, "c": 8.289, "beta": 102.18}, "sites": [["Ca", "4i", 0.1229, 0, 0.567], ["Cu", "4i", 0.4561, 0, 0.7925], ["Sc", "4i", 0.1606, 0, 0.0828], ["Te", "2a", 0, 0, 0], ["Te", "2d", 0, 0.5, 0.5], ["Te", "4i", 0.3204, 0, 0.6681], ["Te", "4i", 0.3216, 0, 0.1488]], "relaxed_in": "r²SCAN+rVV10", "starting_structure": "a calculated one from the Open Quantum Materials Database"}, "values": {"sites": {"Ca": {"Vzz_1e21_V_per_m2": -1.62, "asymmetry": 0.33, "isotope": "43Ca", "quadrupole_coupling_size_MHz": 1.6, "highest_NQR_line_MHz": 0.338}, "Cu": {"Vzz_1e21_V_per_m2": 1.19, "asymmetry": 0.5, "Vzz_axis": "along b", "isotope": "63Cu", "quadrupole_coupling_size_MHz": 6.31, "highest_NQR_line_MHz": 3.29}, "Sc": {"Vzz_1e21_V_per_m2": 1.28, "asymmetry": 0.01, "isotope": "45Sc", "quadrupole_coupling_size_MHz": 6.79, "highest_NQR_line_MHz": 1.45}, "Te1": {"Vzz_1e21_V_per_m2": -15.3, "asymmetry": 0.12}, "Te2": {"Vzz_1e21_V_per_m2": 25.1, "asymmetry": 0.03}, "Te3": {"Vzz_1e21_V_per_m2": 13.2, "asymmetry": 0.56}, "Te4": {"Vzz_1e21_V_per_m2": -3.05, "asymmetry": 0.12}}}, "ground_state": {"method": "r²SCAN+rVV10", "program": "dft", "energy_above_hull_meV_per_atom": 83, "magnetic_order": "none"}, "notes_on_the_results": {"notes": ["By Löwdin's projections, Cu's d orbitals hold 9.85 electrons, and dxy + dx²−y² − (dxz + dyz)/2 − dz² is −0.01, with z along the axis of Vzz. These counts move charge from anions to cations, so they compare only between sites with like neighbours, and to about 0.03 electron. A positive imbalance makes Vzz more positive, but uneven p orbitals, which aren't counted, often outweigh it."]}, "run_times": {"this_property": ["r²SCAN+rVV10 single point with electric field gradients (12 atoms, 135 k-points): 18 s on 16 vCPUs (Intel Xeon).", "r²SCAN+rVV10 single point (12 atoms, 135 k-points): 24 s on 16 vCPUs (Intel Xeon).", "Together these used 11 vCPU-minutes."]}}